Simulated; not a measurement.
{"formula": "Rb2LiInBr6", "space_group": "Fm-3m", "property": "band gap", "method": {"name": "HSE06, without phonons or spin–orbit coupling, but for the values that name the coupling", "program": "dft", "known_error": "In our tests on 31 oxides and halides of Zn, Cd, Ga, In, Ge, Sn or Sb, HSE06's gap was nearly always narrower than the measured one, by 0.55 eV on average."}, "values": {"band_gap_eV": 2.86, "gap_type": "direct", "valence_top_at": "Γ", "conduction_bottom_at": "Γ", "least_direct_gap_eV": 2.86, "band_gap_with_spin_orbit_eV": 2.76}, "structure": {"cell": {"a": 10.697}, "sites": [["Rb", "8c", 0.25, 0.25, 0.25], ["Li", "4a", 0, 0, 0], ["In", "4b", 0.5, 0.5, 0.5], ["Br", "24e", 0.2508, 0, 0]], "relaxed_in": "r²SCAN+rVV10", "starting_structure": "a calculated one from the Alexandria database"}, "ground_state": {"method": "r²SCAN+rVV10", "program": "dft", "energy_above_hull_meV_per_atom": 13, "band_gap_eV": 2.24, "magnetic_order": "none"}, "notes_on_the_results": {"notes": ["The gap with spin–orbit coupling is HSE06's, less the 0.10 eV that the coupling takes from the gap in r²SCAN on this structure.", "The remaining notes are on the crystal's structure and ground state.", "Another structure of this formula, one from Alexandria in space group P2_1/c, lies 7 meV per atom below the crystal."]}, "run_times": {"this_property": ["HSE06 single point with band energies (10 atoms, 3×3×3 k-mesh, bands at 3 k-points): 19 s on 16 vCPUs (Intel Xeon).", "r²SCAN single point, 2 runs (10 atoms): 4 s (3×3×3 k-mesh) and 8 s (5×5×5 k-mesh) on 4 vCPUs (Intel Xeon).", "r²SCAN single point with band energies, 2 runs (10 atoms, 3×3×3 k-mesh): 4 s (bands at 2 k-points) and 6 s (bands at 20 k-points) on 4 vCPUs (Intel Xeon).", "r²SCAN+SOC single point with band energies (10 atoms, 3×3×3 k-mesh, with a search for the band edges over many further k-points): 7 s on 16 vCPUs (Intel Xeon).", "Together these used 8.4 vCPU-minutes.", "Of these, the runs added for a study of the band edges with spin–orbit coupling (methods run: r²SCAN, r²SCAN+SOC) used 3.3 vCPU-minutes.", "A calculation may also rest on runs that weren't added for it."]}}